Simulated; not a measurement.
{"formula": "Tl2AgAuTe2", "space_group": "P-6m2", "property": "optical response and colour of a metal", "method": {"name": "r²SCAN+rVV10", "program": "dft", "known_error": "In our tests on 21 metals, its reflectance near 633 nm missed the measured one by 4 percentage points in the median, but by 19 to 28 in copper, TiN and AuAl₂, and in an earlier test by 38 in VN."}, "notes": ["The spectrum is that of independent particles, without local fields or spin–orbit coupling. The free electrons' damping isn't calculated, but taken as 0.1 eV. The transitions between bands are smeared by 0.1 eV, and their lifetimes, which would smooth peaks and dips, are left out.", "A reflectance is a flat surface's at normal incidence, and the colour is that of its mirror reflection in daylight. They and ε are means over polarisations. The film is free-standing and has that mean ε, and the sunlight is AM1.5G. The sphere is far smaller than the wavelength, and a value for a range is a mean over photon energy.", "The remaining notes are on the crystal's structure and ground state.", "r²SCAN+rVV10 puts Cu's and Ag's filled d levels too high, so such a compound's gap is typically 0.6 to 1.1 eV too narrow, and can close."], "caution": "Some of these results are doubtful; see the notes after them.", "values": {"unscreened_plasma_energy_of_free_electrons_eV": null, "polarisation_of_plasmon_and_onset": "none, as they are those of the mean ε", "lowest_plasmon_eV": null, "interband_onset_eV": null, "reflectance_percent": {"450 nm": 45, "550 nm": 44, "633 nm": 42, "650 nm": 41}, "permittivity_at_633_nm": {"ε1": 18, "ε2": 8.4}, "interband_ε2": {"0.5 eV": 7.8, "0.75 eV": 5.8, "1 eV": 4.9, "1.25 eV": 4.6, "1.5 eV": 4.6, "2 eV": 9.1, "3 eV": 17, "5 eV": 8.0}, "colour_CIELAB": {"L*": 72, "a*": -2, "b*": -2, "C*": 3}, "sunlight_absorbed_by_an_opaque_piece_percent": 60, "daylight_through_a_10_nm_film_percent": 28, "width_of_hyperbolic_range_eV": 0.0, "absorption_of_a_small_sphere_in_water_um2_per_um3": {"400 to 700 nm": 7.3, "700 to 1350 nm": 1.7}, "mean_interband_ε2_from_800_to_2500_nm": 5.3}, "structure": {"cell": {"a": 4.729, "c": 9.039}, "sites": [["Tl", "2g", 0, 0, 0.2495], ["Ag", "1c", "1/3", "2/3", 0], ["Au", "1f", "2/3", "1/3", 0.5], ["Te", "1d", "1/3", "2/3", 0.5], ["Te", "1e", "2/3", "1/3", 0]], "relaxed_in": "r²SCAN+rVV10", "starting_structure": "a calculated one from the Open Quantum Materials Database"}, "ground_state": {"method": "r²SCAN+rVV10", "program": "dft", "energy_above_hull_meV_per_atom": 22, "magnetic_order": "none"}, "notes_on_the_results": {"notes": ["In this method it is a semimetal, whose few free carriers depend on how the Fermi level is smeared. Their plasma energy comes out about 0.2 eV (0.3 across c and 0.1 along c), which is too rough to count as a value, and the plasmon gets none either.", "Up to 8 eV, the mean ε₂ of the transitions between bands has local peaks of 19 at 2.6 eV and 18 at 3.7 eV. It is already over 1 at 0.3 eV, the lowest energy that is looked at, so no onset is given.", "At 633 nm, depending on the polarisation, it reflects 43% across c and 39% along c, a contrast of 4 points.", "The absorption of a small sphere of it in water has no strong, clear peak between 0.5 and 5 eV, but rises to 67 μm² per μm³ by 5 eV. The sphere's plasmon needs ε₁ near −3.5 and a small ε₂.", "From 3.80 eV to 4.71 eV, ε₁ is negative for one polarisation and positive for another. But to count as hyperbolic it has to be larger in size than ε₂ in both, and no such range is 0.05 eV wide. Within that stretch it comes nearest at 4.44 eV, where ε is −5.1 + 13i across c and 5.3 + 13i along c."]}, "run_times": {"this_property": ["r²SCAN+rVV10 single point with independent-particle optics (6 atoms, 405 k-points, 97 bands, k·p interpolation between the k-points): 81 s on 4 vCPUs (Intel Xeon)."]}}